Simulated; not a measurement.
{"formula": "Y3AuAl2", "space_group": "P4/mmm", "property": "plasma frequency and Fermi velocity", "method": {"name": "r²SCAN", "program": "The DFT code and BoltzTraP2 26.3.1", "known_error": "In our tests on 28 metals, its plasma frequencies missed the measured ones by 13% in the median and were mostly too high, most of all in the magnets Fe and FeSn, at 1.7 and 2.6 times the measured."}, "notes": ["BoltzTraP2 interpolated the bands from 140 irreducible k-points. The sums over the Fermi surface are at 300 K, without spin–orbit coupling. The plasma frequency is Drude's, unscreened. All electrons are taken to have one mean free path λ, which isn't calculated. Correlations that make electrons heavier are left out."], "structure": {"cell": {"a": 3.526, "c": 11.338}, "sites": [["Y", "1a", 0, 0, 0], ["Y", "2g", 0, 0, 0.3392], ["Au", "1d", 0.5, 0.5, 0.5], ["Al", "2h", 0.5, 0.5, 0.17]], "relaxed_in": "r²SCAN", "starting_structure": "a calculated one from the Alexandria database"}, "values": {"plasma_frequency_eV": 3.46, "rms_fermi_velocity_1e5_m_per_s": 4.31, "resistivity_times_mean_free_path_1e-16_ohm_m2": 19.6, "lowest_plasma_frequency_eV": 3.35, "highest_plasma_frequency_eV": 3.65, "resistivity_times_mean_free_path_along_best_axis_1e-16_ohm_m2": 15.9, "resistivity_times_mean_free_path_along_worst_axis_1e-16_ohm_m2": 22.3}, "ground_state": {"method": "r²SCAN", "program": "dft", "energy_above_hull_meV_per_atom": 63, "magnetic_order": "none"}, "notes_on_the_results": {"notes": ["The plasma frequency is 3.35 eV in the ab plane and 3.65 along c, with a root mean square of 3.46. On their own k-mesh, these sums have 0.58 states per eV and atom at the Fermi level.", "The resistivity times λ is 22.3 × 10⁻¹⁶ Ω m² in the ab plane and 15.9 along c, with a harmonic mean of 19.6."]}, "run_times": {"this_property": ["r²SCAN single point with band energies, 2 runs (6 atoms, 324 k-points): 14 s (bands at 70 k-points) and 14 s (bands at 140 k-points) on 4 vCPUs (AMD EPYC).", "r²SCAN single point with band energies (6 atoms, 324 k-points, bands at 320 k-points): 9 s on 16 vCPUs (AMD EPYC).", "BoltzTraP2, band interpolation and Boltzmann transport, 2 runs (6 atoms, 6 bands): 3 s (70 irreducible k-points) and 4 s (140 irreducible k-points) on 4 vCPUs (AMD EPYC).", "Together these used 4.7 vCPU-minutes."]}}